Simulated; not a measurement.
{"step": "MoOCl4* + H* → MoOCl3* + HCl*", "face": "tetragonal MoSi₂(112)", "about": "Part of a network of reactions for the thermal atomic layer deposition of MoSi2 on itself. The slab was cut from the crystal at rev-vdW-DF2's lattice (a = 3.215, c = 7.867 Å), and is 8.3 Å thick, with its lowest 57% of atoms held and Si outermost. In rev-vdW-DF2 it had the lowest surface energy of 19 endings of 9 low-index faces that aren't polar, each in its smallest cell, at chemical potentials midway between those of the film's equilibria with its two neighbouring solids. In rev-vdW-DF2's tests of this slab with Cl, CO and an adatom, a finer k-mesh than the energies' moved an energy of adsorption by up to 0.02 eV (1.8%), a wider cell (where the site was the same) by 0.03 eV (2.3%), and more held layers by 0.09 eV (7.4%), where the percentages are of those energies' mean size. Its outer atoms shift off their symmetric places, in patterns that lie within 0.02 eV a cell of one another. The film is taken to be this form of the crystal, though it may grow in another, or be amorphous.", "method": "Plane-wave PAW DFT in our DFT code. rev-vdW-DF2 made the structures and vibrations, from starts that learned potentials proposed, and r²SCAN+rVV10, optB88-vdW and RPBE are single points on those structures. optB88-vdW is close kin to rev-vdW-DF2, so their agreement shows little, and RPBE has no dispersion, so it binds large fragments too weakly. A star marks what is adsorbed. Each fragment is alone in its cell on a clean face, where a film that grows is crowded and rough. Energies are electronic, with no zero-point energy unless they say so. The slab is Mo24Si60, with its lowest 48 atoms held, in a cell of 1.24 nm² by 25 Å, with a dipole correction. Its k-mesh is 2×2 shifted for structures and 3×3 for energies, which are extrapolated from a Gaussian smearing of 0.2 eV. Each energy had a search for lower electronic states. rev-vdW-DF2's also tested for a magnet, and the other methods have spin only where it found one. Wavenumbers are with the slab held still, so by the reduced mass the stretch of a bond to one of its atoms is too low, by up to about half where that atom is much the lighter. Reactants and products are each at their lowest found, and apart, from runs that aren't among those timed here. For a metal complex that any cycle doses, a whole silane, H2, O2, O3 and N2O, that is only among the forms in which it lands from the gas. Atoms count as bonded within 1.22 times the sum of their covalent radii plus 0.1 Å, and hollows of different stacking aren't told apart.", "search": "The learned potential PET-MAD began 36 scans and 80 guesses with the bonds half made, and refined the lowest, which it also tried at 24 other places. Another learned potential climbed from 32 copies of the lowest tops. DFT tried 2 of the lowest paths, and a lower one may exist. Moves between sites and conformers are taken to be faster than the step. One calculator jumped between all these structures, which is the likely cause of any warning on its trajectory's energy.", "known_errors": ["Against 15 barriers of small molecules on Ru, Rh, Ir and NiAl, derived from measurements (three are those of functionals that match molecular beams, one of them RPBE), the mean absolute error was 0.41 eV (46% of the mean size) in rev-vdW-DF2, 0.50 (55%) in r²SCAN+rVV10, 0.35 (39%) in optB88-vdW and 0.16 (18%) in RPBE. On average rev-vdW-DF2 put the 7 from the gas 0.56 eV (77%) too low, the 5 splittings on the surface 0.29 eV (31%) too low and the 3 recombinations 0.28 eV (22%) too high. In rev-vdW-DF2, 29 differences between them of over 0.2 eV (0.87 on average) were 58% off, and 86% had the right sign. So rev-vdW-DF2 missed our pass mark (0.2 eV and 25%, with differences under 50% off and 85% right in sign). RPBE met it. Trends between faces are barely tested. No measured case had a halogen, a precursor or a large ligand, or was on Mo or a silicide.", "In all 26 whole reactions that were checked against tabulated enthalpies (of metal halides, carbonyls and RuO₄), all four methods put the way from the gaseous precursor to the film too far uphill, by a mean 1.6 to 1.9 eV a molecule (47% to 57% of the mean size). Their spread doesn't show this error, and how it's shared among the steps is unknown.", "A random 162 steps were searched again on PET-MAD alone, about three times as hard and from another seed. In rev-vdW-DF2 its top was over 0.1 eV lower (about 14% of a typical barrier) in 24, and that much higher in 11. Only 10 of the lower ones were converged saddles that lead to the products, and those were at most 0.5 eV lower.", "As a test of the program alone, VASP made r²SCAN+rVV10 single points on the same structures for 1099 steps of smaller fragments without spin. Its barriers differed from our DFT code's by a mean 0.004 eV (0.6% of their mean size), and by at most 0.03."], "outcome": "The top is a saddle that was converged on DFT's forces, with a negative curvature along its mode. DFT relaxations from its two sides gave the structures before and after it. Those could stop at 0.05 eV/Å, so either may be a shelf and no true minimum.", "top_above_the_reactants_eV": {"r²SCAN+rVV10": 2.22, "optB88-vdW": 2.13, "RPBE": 2.04}, "reaction_energy_eV": {"rev-vdW-DF2": 0.39, "r²SCAN+rVV10": 0.45, "optB88-vdW": 0.52, "RPBE": 0.65, "range": "0.26 eV, 52% of their mean size (0.13 eV without RPBE)", "signs": "agree"}, "rates": {"about": "By transition-state theory, at kT/h over the highest in free energy of the top and the two sides, with no tunnelling, diffusion or count of equivalent paths. Where two fragments meet, a constant is per site, and is to be multiplied by both coverages. The adsorbate's atoms vibrate harmonically on a rigid slab, with imaginary modes and those under 50 cm⁻¹ raised to that, which understates the entropy of what is loosely bound.", "°C": [200, 300, 400], "forward": {"rev-vdW-DF2_zero_point_change_to_the_top_eV": -0.12, "rev-vdW-DF2_prefactor_over_the_top_at_300_°C_per_s": "5.5e+13", "log10_rate_constant_per_s": {"rev-vdW-DF2": [-6.7, -3.1, -0.5], "r²SCAN+rVV10": [-8.6, -4.7, -1.9], "optB88-vdW": [-7.7, -3.9, -1.2], "RPBE": [-6.8, -3.1, -0.6], "range": [1.9, 1.6, 1.4], "range_without_RPBE": [1.9, 1.6, 1.4]}}, "backward": {"rev-vdW-DF2_zero_point_change_to_the_top_eV": -0.1, "rev-vdW-DF2_prefactor_over_the_top_at_300_°C_per_s": "5.3e+12", "log10_rate_constant_per_s": {"rev-vdW-DF2": [-3.7, -0.8, 1.2], "r²SCAN+rVV10": [-5.1, -1.9, 0.3], "optB88-vdW": [-3.3, -0.5, 1.5], "RPBE": [-1.1, 1.3, 3.1], "range": [4.0, 3.2, 2.8], "range_without_RPBE": [1.8, 1.4, 1.2]}}}, "in_rev-vdW-DF2": {"apart": {"MoOCl4*": "Mo to 1 Mo and 1 Si; Cl to 1 Si (×3)", "H*": "H to 1 Si", "MoOCl3*": "Mo to 2 Mo and 5 Si; Cl to 1 Si (×2); O to 1 Mo and 1 Si", "HCl*": "no bond to the slab"}, "along_the_path": {"before": {"eV_against_the_top_on_the_structures_mesh": -1.56, "parting_Mo1–Cl5_Å": 2.74, "forming_Cl5–H7_Å": 2.6, "bonded": "Mo to 1 Mo and 1 Si; Cl to 1 Si (×3); H to 1 Mo"}, "top": {"eV_against_the_top_on_the_structures_mesh": 0.0, "parting_Mo1–Cl5_Å": 4.1, "forming_Cl5–H7_Å": 1.51, "bonded": "Mo to 1 Mo and 1 Si; Cl to 1 Si (×3)"}, "after": {"eV_against_the_top_on_the_structures_mesh": -0.88, "parting_Mo1–Cl5_Å": 6.18, "forming_Cl5–H7_Å": 1.3, "bonded": "Mo to 1 Mo and 2 Si; Cl to 1 Si (×2)"}}, "at_the_top": {"bonds_to_the_slab_Å": {"Mo1–Si(s)": [2.59], "Mo1–Mo(s)": [3.26], "Cl2–Si(s)": [2.18], "Cl4–Si(s)": [2.54], "Cl5–Si(s)": [2.55]}, "own_bonds_Å": {"Mo1–Cl2": 2.63, "Mo1–Cl3": 2.31, "Mo1–Cl4": 2.46, "Mo1–O6": 1.68, "Cl5–H7": 1.51}, "bader_charge_e": -1.12, "bader_charges_e": {"Mo1": 1.57, "Cl2": -0.67, "Cl3": -0.5, "Cl4": -0.52, "Cl5": -0.41, "O6": -0.75, "H7": 0.15}, "work_function_eV": {"clean": 4.58, "with_it": 5.23}, "d_band_centre_of_the_bonded_atoms_when_clean_eV": -0.28, "largest_move_of_a_slab_atom_Å": 0.68, "wavenumbers_cm-1": "795i 34 44 56 62 66 108 113 116 140 175 181 197 212 246 258 283 374 409 856 942", "structure_Å": "Mo1 0.00 0.00 1.83; Cl2 -2.61 -0.01 2.19; Cl3 -0.15 1.25 3.77; Cl4 2.41 0.02 2.28; Cl5 0.79 4.01 2.22; O6 -0.15 -1.67 1.91; H7 1.56 4.40 0.99; Mo(s) -1.05 0.97 -1.10; Si(s) 1.25 0.11 -0.44; Si(s) -2.89 -0.27 0.04; Si(s) 3.57 -0.33 0.05; Si(s) 0.31 2.98 -0.06"}}, "notes": ["Past the top further bonds part, to give MoOCl2* + HCl* + Cl*, so the path doesn't end at the equation's products, and any backward rate follows only from detailed balance."], "doubts": ["Some of these results are doubtful; see the notes after them."], "notes_on_the_results": {"doubts": ["MoOCl4* moves distant atoms of the slab by up to 0.46 Å, so its energy may include a change of the face itself.", "The top moves distant atoms of the slab by up to 0.49 Å, so its energy may include a change of the face itself."]}, "run_times": ["a search for a fragment's poses with the learned potential PET-MAD (90 atoms): 503 s on 16 vCPUs (AMD EPYC).", "a search for a step's saddles with the learned potential PET-MAD (91 atoms): 4,159 s on 16 vCPUs (AMD EPYC).", "rev-vdW-DF2 search for a saddle and its ends in our DFT code, with the learned potential PET-MAD choosing the steps (91 atoms): 819 s on 16 vCPUs (AMD EPYC).", "rev-vdW-DF2 relaxation of a slab in our DFT code (84 atoms): 23 s on 16 vCPUs (AMD EPYC).", "rev-vdW-DF2 single point on a slab in our DFT code, with a search for lower electronic states, 3 runs (84 to 91 atoms): 16 to 274 s each on 16 vCPUs (AMD EPYC).", "r²SCAN+rVV10 single point on a slab in our DFT code, with a search for lower electronic states, 2 runs (84 to 91 atoms): 89 to 92 s each on 16 vCPUs (AMD EPYC).", "optB88-vdW single point on a slab in our DFT code, with a search for lower electronic states, 2 runs (84 to 91 atoms): 29 to 60 s each on 16 vCPUs (AMD EPYC, Intel Xeon).", "RPBE single point on a slab in our DFT code, with a search for lower electronic states, 2 runs (84 to 91 atoms): 33 to 41 s each on 16 vCPUs (AMD EPYC).", "searches for saddles and their ends with a learned potential, and not DFT (91 atoms): 19 s on one shared H100.", "rev-vdW-DF2 force constants of an adsorbate by finite differences in our DFT code, 2 runs (91 atoms): 186 to 375 s each on 16 vCPUs (AMD EPYC)."]}